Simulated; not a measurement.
{"formula": "Ge2O3(SO4)", "space_group": "Pmn2_1", "property": "effective masses", "method": {"name": "r²SCAN+rVV10 without spin–orbit coupling or phonons, as the bare bands' conductivity masses, averaged over each edge's carriers at 300 K", "program": "The DFT code and BoltzTraP2 26.3.1", "known_error": "We have no test on bands as narrow as its holes', whose masses depend strongly on the functional, and whose real carriers often hop as small polarons, while in our tests the electrons' masses of 12 semiconductors were 8% off HSE06's."}, "notes": ["The layers lie in the ac plane.", "A carrier's mass is the harmonic mean over directions.", "The distance to the next band is the least at one k-point, among the states within 0.1 eV of the edge.", "Coordinates of k are in the reciprocal axes of the conventional cell.", "The remaining notes are on the crystal's structure and ground state.", "The gap in r²SCAN+rVV10 is typically 20 to 30% too narrow, by our tests."], "caution": "The crystal's structure or ground state is in some doubt; see the notes after the results.", "values": {"electron_mass_mₑ": 0.55, "electron_masses_by_direction_mₑ": {"along a": 0.41, "along c": 0.55, "along b": 0.88}, "electron_mass_within_layers_mₑ": 0.47, "electron_density_of_states_mass_mₑ": 0.57, "effective_density_of_conduction_states_at_300_K_per_cm3": 1.1e+19, "conduction_bottom_at": "Γ", "distance_to_the_next_conduction_band_eV": 1.74, "hole_mass_mₑ": 21, "hole_masses_by_direction_mₑ": {"along b": 16, "along c": 17, "along a": 45}, "hole_mass_within_layers_mₑ": 25, "hole_density_of_states_mass_mₑ": 21, "effective_density_of_valence_states_at_300_K_per_cm3": 2.5e+21, "valence_top_at": "zone-boundary point k = (0, 0.5, 0)", "distance_to_the_next_valence_band_eV": 0.0}, "structure": {"cell": {"a": 9.818, "b": 5.628, "c": 5.082}, "sites": [["Ge", "4b", 0.1564, 0.0608, 0], ["S", "2a", 0, 0.3915, 0.3102], ["O", "2a", 0, 0.193, 0.4874], ["O", "2a", 0, 0.6265, 0.4088], ["O", "2a", 0, 0.9258, 0.9419], ["O", "4b", 0.1246, 0.36, 0.1179], ["O", "4b", 0.2436, 0.8901, 0.2272]], "relaxed_in": "r²SCAN+rVV10", "starting_structure": "a calculated one from the Open Quantum Materials Database"}, "ground_state": {"method": "r²SCAN+rVV10", "program": "dft", "energy_above_hull_meV_per_atom": 106, "magnetic_order": "none"}, "notes_on_the_results": {"notes": ["The remaining notes are on the crystal's structure and ground state.", "The crystal's relaxation moved far from the starting structure."]}, "run_times": {"this_property": ["r²SCAN+rVV10 single point with band energies, 6 runs (20 atoms, 36 k-points): from 9 s (bands at 42 k-points) to 44 s (bands at 320 k-points) on 16 vCPUs (AMD EPYC), summing to 2.4 min.", "r²SCAN+rVV10 single point with band energies (20 atoms, 36 k-points, bands at 1 k-point): 15 s on 4 vCPUs (AMD EPYC).", "BoltzTraP2, band interpolation and Boltzmann transport (20 atoms, 6 bands, 391 irreducible k-points): 11 s on 4 vCPUs (Intel Xeon).", "Together these used 39 vCPU-minutes."]}}